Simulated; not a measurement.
{"formula": "ScPSe3S", "space_group": "P-1", "property": "dielectric response", "method": {"name": "r²SCAN perturbation theory for the field, and r²SCAN+rVV10 finite displacements for the vibrations, at 0 K", "program": "dft", "known_error": "In our tests against measurements, in r²SCAN, electronic permittivities over 5, in transition metals' compounds, were typically 16% too high (12 crystals), and static ones under 20 in those compounds were 13% off (10, mostly measured at room temperature)."}, "notes": ["In our tests on crystals that have gaps under 1.5 eV and no Pb or Bi, the electronic permittivity was up to 40% off.", "The indices and the reflectance, at normal incidence, hold well below the gap and above the vibrations, and the polarisability is by Clausius and Mossotti's relation. A single permittivity is a mean over directions, and the single index and the reflectance follow from the mean electronic permittivity. The principal indices are listed lowest first, and the birefringence is their spread.", "Tensors have x along a and y in the plane of a and b, and a Born tensor is that of the atom at its site's listed position, with a row for each direction of the field. An element's sites are numbered in the structure's order.", "The listed frequencies are harmonic, at Γ and transverse, with each degenerate set given once. Stability away from Γ wasn't calculated.", "The remaining notes are on the crystal's structure and ground state.", "The gap in r²SCAN+rVV10 is typically 20 to 30% too narrow, by our tests."], "structure": {"cell": {"a": 6.499, "b": 6.728, "c": 6.955, "alpha": 84.63, "beta": 89.45, "gamma": 78.54}, "sites": [["Sc", "2i", 0.2114, 0.1869, 0.0653], ["P", "2i", 0.3133, 0.7764, 0.8094], ["Se", "2i", 0.0642, 0.0531, 0.7401], ["Se", "2i", 0.119, 0.5439, 0.787], ["Se", "2i", 0.4127, 0.2636, 0.374], ["S", "2i", 0.4138, 0.7886, 0.0874]], "relaxed_in": "r²SCAN+rVV10", "starting_structure": "a calculated one from the Open Quantum Materials Database"}, "values": {"static_permittivity": 9.75, "electronic_permittivity": 6.58, "ionic_permittivity": 3.18, "refractive_index": 2.56, "principal_refractive_indices": [2.26, 2.604, 2.799], "birefringence": 0.54, "reflectance_below_the_gap": 0.193, "electronic_polarisability_Å3_per_formula_unit": 23.0, "static_permittivity_tensor": [[13.2, 0.6, -0.47], [0.6, 10.3, 0.27], [-0.47, 0.27, 5.8]], "electronic_permittivity_tensor": [[7.81, 0.09, -0.24], [0.09, 6.76, 0.2], [-0.24, 0.2, 5.16]], "born_charges_e": [{"site": "Sc", "mean": 3.08, "tensor": [[4.14, 0.26, -0.04], [-0.1, 3.21, 0.13], [0.24, 0.45, 1.9]]}, {"site": "P", "mean": 2.36, "tensor": [[3.73, 0.12, -0.19], [0.42, 2.14, 0.41], [-0.42, 0.22, 1.2]]}, {"site": "Se1", "mean": -1.42, "tensor": [[-1.66, -0.15, 0.08], [0.04, -1.86, -0.22], [-0.04, -0.08, -0.75]]}, {"site": "Se2", "mean": -1.36, "tensor": [[-1.8, -0.29, 0.33], [-0.46, -1.8, 0.44], [0.24, 0.06, -0.49]]}, {"site": "Se3", "mean": -1.23, "tensor": [[-2.33, -0.11, -0.02], [-0.06, -0.49, -0.32], [0.03, -0.24, -0.86]]}, {"site": "S", "mean": -1.43, "tensor": [[-2.08, 0.17, -0.16], [0.15, -1.21, -0.44], [-0.06, -0.42, -0.99]]}], "infrared_active_frequencies_cm-1": [61, 89, 119, 135, 142, 152, 185, 200, 224, 256, 266, 291, 409, 463, 527], "permittivity_that_each_adds": [0.11, 0.26, 0.28, 0.02, 0.2, 0.04, 0.15, 0.41, 0.45, 0.35, 0.42, 0.03, 0.16, 0.25, 0.05], "other_optical_frequencies_cm-1": [69, 74, 87, 99, 105, 116, 121, 151, 161, 180, 211, 232, 243, 259, 281, 416, 475, 524], "highest_polar_longitudinal_frequency_cm-1": 535}, "ground_state": {"method": "r²SCAN+rVV10", "program": "dft", "energy_above_hull_meV_per_atom": 5, "magnetic_order": "none"}, "notes_on_the_results": {"notes": ["Light that passes straight through the layers has indices of 2.597 and 2.794, which differ by 0.198.", "For a field straight across the layers the static permittivity is 5.80. Of the 3.18 that the ions add to the mean permittivity, 0.45 comes from the vibration at 224 cm⁻¹ (kinetic energy 46% S and 45% Sc), 0.42 from that at 266 cm⁻¹ (64% S, 21% Sc and 13% Se) and 0.41 from that at 200 cm⁻¹ (45% Se and 44% Sc). The lowest vibration that adds 0.1 or more is at 61 cm⁻¹ (92% Se), and adds 0.11. The polar vibrations' mean frequency, weighted by what each adds and taken over inverse squares, is 155 cm⁻¹.", "The lowest optical vibration's kinetic energy is 92% Se, and the highest one's 58% P and 39% S.", "The structure's symmetry forbids piezoelectricity."]}, "run_times": {"this_property": ["r²SCAN+rVV10 finite-difference Γ-point phonons with their ground state (12 atoms, 60 k-points): 2.5 min on 16 vCPUs (AMD EPYC).", "r²SCAN DFPT permittivity and Born charges with their ground state (12 atoms, 60 k-points, further k-points of its own for the field's response): 49 s on 16 vCPUs (AMD EPYC).", "Together these used 54 vCPU-minutes."]}}